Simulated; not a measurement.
{"formula": "Ti2MoC3", "space_group": "Pnma", "property": "relaxed structure and formation energy", "method": {"name": "r²SCAN", "program": "dft", "known_error": "On alloys and other crystals with few anions or none in our tests, it missed measured formation enthalpies by 0.05 eV per atom and volumes by 1.5% on average. Its competing phases and elements may have used any of our builds. Put on one zero, their energies agreed within 0.13 meV per atom in nine of ten, but about one magnetic run in fifty ended in another state."}, "notes": ["A learned potential took the relaxation's first steps, and DFT finished it. No distortion of lower symmetry was looked for, except any that an order of spins or orbitals brings, so the crystal may be unstable against one.", "The hull is built from a list of measured and predicted phases of these elements, in the same method. Most of those were relaxed by a learned potential and then loosely by DFT, which in a few left the potential's cell as it was.", "In our tests the cohesive energies of 22 transition metals missed by 0.4 eV per atom on average, and a compound carries its elements' errors in proportion.", "The states at the Fermi level are averaged over about 0.1 eV.", "A label such as Ti1 counts that element's sites, in the structure's order.", "The formation energy is relative to ω-Ti (lower in r²SCAN than its usual form), bcc Mo and graphite."], "values": {"formation_energy_eV_per_atom": -0.683, "energy_above_hull_meV_per_atom": 78, "cohesive_energy_eV_per_atom": 6.99, "band_gap_eV": 0.0, "states_at_fermi_level_per_eV_per_atom": 0.28, "unenhanced_sommerfeld_coefficient_mJ_per_K2_per_mol_of_atoms": 0.66, "density_g_per_cm3": 6.21, "volume_Å3_per_atom": 10.15, "magnetic_order": "none", "dimensions_of_bonding": 3, "is_polar": false, "nearest_neighbours_Å": {"Mo–C": 2.08, "Ti–C": 2.14}, "neighbours": {"Ti1": "6 C at 2.14 to 2.18 Å, 5 Mo (2 at 3.01, 2 at 3.02 and 1 at 3.14 Å) and 7 Ti at 3.05 to 3.08 Å [TiC₆ octahedron]", "Ti2": "6 C at 2.14 to 2.19 Å, 5 Mo at 2.99 to 3.10 Å and 7 Ti (3 at 3.05, 2 at 3.07 and 2 at 3.08 Å) [TiC₆ octahedron]", "Mo": "6 C at 2.08 to 2.27 Å, 10 Ti at 2.99 to 3.14 Å and 2 Mo at 3.19 Å [MoC₆ octahedron, angles 87 to 94°]", "C1": "3 Ti (2 at 2.14 and 1 at 2.18 Å) and 3 Mo (2 at 2.17 and 1 at 2.27 Å)", "C2": "5 Ti (2 at 2.15, 2 at 2.16 and 1 at 2.18 Å) and 1 Mo at 2.21 Å", "C3": "2 Mo at 2.08 and 2.12 Å and 4 Ti (2 at 2.16, 1 at 2.18 and 1 at 2.19 Å)"}, "lowest_mixture_of_other_formulas": [{"formula": "TiMoC2", "space_group": "P6_3/mmc", "share_of_atoms": 0.667, "formation_energy_eV_per_atom": -0.629, "structure_is_from": "our own calculations"}, {"formula": "TiC", "space_group": "Fm-3m", "share_of_atoms": 0.333, "formation_energy_eV_per_atom": -0.98, "structure_is_from": "the Materials Project"}], "energy_above_that_mixture_meV_per_atom": 62}, "structure": {"cell": {"a": 6.128, "b": 4.327, "c": 9.186}, "sites": [["Ti", "4c", 0.1211, 0.25, 0.249], ["Ti", "4c", 0.1261, 0.25, 0.5808], ["Mo", "4c", 0.1311, 0.25, 0.9067], ["C", "4c", 0.3733, 0.25, 0.4156], ["C", "4c", 0.3756, 0.25, 0.0835], ["C", "4c", 0.3762, 0.25, 0.7495]], "relaxed_in": "r²SCAN", "before_relaxation": {"source": "a calculated one from the Alexandria database", "space_group": "Pnma", "cell": {"a": 6.134, "b": 4.346, "c": 9.219}, "sites": [["Ti", "4c", 0.1218, 0.25, 0.2491], ["Ti", "4c", 0.1261, 0.25, 0.5811], ["Mo", "4c", 0.1306, 0.25, 0.9082], ["C", "4c", 0.3736, 0.25, 0.4158], ["C", "4c", 0.3752, 0.25, 0.0838], ["C", "4c", 0.3763, 0.25, 0.7495]]}}, "notes_on_the_results": {"notes": ["Through its 6 C, Ti1 shares edges with 7 Ti and 5 Mo, and corners with 4 Ti (Ti–C–Ti 179 to 180°) and 2 Mo. Through its 6 C, Ti2 shares edges with 7 Ti and 5 Mo, and corners with 6 Ti (Ti–C–Ti 179 to 180°). Through its 6 C, Mo shares edges with 10 Ti and 2 Mo, and corners with 2 Ti and 4 Mo (Mo–C–Mo 175 to 179°).", "The crystal lies 78 meV per atom above another structure of this formula, one from our own calculations in space group P6_3/mmc. That structure has a formation energy of −0.761 eV per atom and 10.1 Å³ per atom, and is listed with 12 atoms in its primitive cell. On its own mesh of k-points, that structure's gap is zero in r²SCAN.", "The relaxed crystal is itself among the listed phases, one from Alexandria.", "No lower state came from starting with parallel or opposed spins."]}, "run_times": {"relaxation_and_ground_state": ["The learned potential PET-MAD, first guess at the structure, which DFT may not use (24 atoms): 11 s on 4 vCPUs (AMD EPYC).", "r²SCAN single point, 3 runs (spin-polarised): from 3 s (24 atoms, 36 k-points) to 4 s (48 atoms, 64 k-points, light settings) on one H100 GPU, summing to 10 s.", "r²SCAN single point, 8 runs (24 atoms): from 15 s (128 k-points, light settings) to 62 s (140 k-points, spin-polarised, light settings) on 4 vCPUs, summing to 4.7 min.", "r²SCAN single point (48 atoms, 64 k-points, spin-polarised, light settings): 27 s on 16 vCPUs (AMD EPYC).", "r²SCAN relaxation, 2 runs (24 atoms): 11 s (168 k-points, 6 steps) and 19 s (360 k-points, 5 steps) on 16 vCPUs (AMD EPYC).", "r²SCAN single point with band energies (24 atoms, 210 k-points, bands at 180 k-points): 28 s on 16 vCPUs (AMD EPYC).", "Together these used 42 vCPU-minutes and 10 s of an H100."]}}